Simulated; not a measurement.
{"formula": "Ni21Al2B6", "space_group": "Fm-3m", "property": "plasma frequency and Fermi velocity", "method": {"name": "r²SCAN", "program": "The DFT code and BoltzTraP2 26.3.1", "known_error": "In our tests on 28 metals, its plasma frequencies missed the measured ones by 13% in the median and were mostly too high, most of all in the magnets Fe and FeSn, at 1.7 and 2.6 times the measured."}, "notes": ["BoltzTraP2 interpolated the bands from 195 irreducible k-points. The sums over the Fermi surface are at 300 K, without spin–orbit coupling. The plasma frequency is Drude's, unscreened. All electrons are taken to have one mean free path λ, which isn't calculated. Correlations that make electrons heavier are left out.", "These are the figures of the magnetic order that is given, and can change much with that order.", "The remaining notes are on the crystal's structure and ground state.", "r²SCAN can give a metal moments that are too large, or that the real one lacks, and can choose the wrong order."], "values": {"plasma_frequency_eV": 2.82, "rms_fermi_velocity_1e5_m_per_s": 2.38, "resistivity_times_mean_free_path_1e-16_ohm_m2": 17.4, "spin_polarisation_of_current_percent": 10}, "structure": {"cell": {"a": 10.359}, "sites": [["Ni", "4a", 0, 0, 0], ["Ni", "32f", 0.3826, 0.3826, 0.3826], ["Ni", "48h", 0, 0.169, 0.169], ["Al", "8c", 0.25, 0.25, 0.25], ["B", "24e", 0.2733, 0, 0]], "relaxed_in": "r²SCAN", "starting_structure": "a calculated one from the Materials Project"}, "ground_state": {"method": "r²SCAN", "program": "dft", "energy_above_hull_meV_per_atom": 0, "magnetic_order": "ferromagnetic"}, "notes_on_the_results": {"notes": ["The mean plasma frequency is 2.09 eV for the majority spin and 1.89 eV for the minority spin, which add in squares. In these sums the two spins have 0.15 and 0.36 states per eV and atom, with root-mean-square velocities of 3.22 and 1.91 × 10⁵ m/s. With one relaxation time, the current's spin polarisation is 10%, in favour of the majority spin."]}, "run_times": {"this_property": ["r²SCAN single point with band energies, 10 runs (29 atoms, 8×8×8 k-mesh, spin-polarised): from 51 s (bands at 35 k-points) to 2.6 min (bands at 160 k-points) on 16 vCPUs, summing to 15 min.", "BoltzTraP2, band interpolation and Boltzmann transport, 4 runs (29 atoms): from 7 s (32 bands, 20 irreducible k-points) to 15 s (35 bands, 84 irreducible k-points) on 4 vCPUs (AMD EPYC), summing to 40 s.", "Together these used 4.0 vCPU-hours."]}}